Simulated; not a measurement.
{"series": "Ions by the loss of MeCp from M(MeCp)2, in the gas", "what_changes": "the central atom, M", "about": "These values are gathered from the members' own records, and the series may have further members that aren't given here. A pair of members is compared in the methods that have both. The methods disagree on it if two put it in opposite orders, each by more than any stated margin, and it's otherwise too close to tell if one is within that margin. Signs are counted likewise. A percentage is null where the mean size is within the margin. Agreement between methods doesn't show that they're right.", "quantities": [{"quantity": "the threshold at 0 K of dissociative attachment, with the electron on what is lost, in eV", "methods_and_checks": ["A threshold is the least energy that an electron has to bring for the parts at rest, with no barrier or resonance calculated, and a negative one means that the step gives out energy. Single points in PySCF, in a triple-zeta basis with diffuse functions (quadruple zeta for CCSD(T)), on ωB97X-D3(BJ) structures, with a shared spin–orbit shift and, unless the value is vertical, zero-point energy. A member may never have been made. Each ion has the lowest form that any start reached. Other isomers weren't searched for, and may lie lower. Thresholds of attachment aren't checked against measurements."], "members": [{"member": "e⁻ + Sc(MeCp)2 → Sc(MeCp) + MeCp⁻", "ωB97M-V": 2.89, "PBE0-D3(BJ)": 2.78, "r²SCAN-D4": 2.73, "B2GP-PLYP-D3(BJ)": 2.94}, {"member": "e⁻ + Y(MeCp)2 → Y(MeCp) + MeCp⁻", "note": "The methods disagree on the spin of Y(MeCp): the triplet is lower in r²SCAN-D4, by up to 0.20 eV. The relaxed Y(MeCp) is taken as the singlet in every method.", "ωB97M-V": 2.43, "PBE0-D3(BJ)": 2.63, "r²SCAN-D4": 2.83, "B2GP-PLYP-D3(BJ)": 2.54}, {"member": "e⁻ + Zr(MeCp)2 → Zr(MeCp) + MeCp⁻", "note": "The methods disagree on the spin of Zr(MeCp): the doublet is lower in B2GP-PLYP-D3(BJ), by up to 0.07 eV. The relaxed Zr(MeCp) is taken as the quartet in every method. In B2GP-PLYP-D3(BJ), Zr(MeCp) slid away from the electronic state that it started in.", "ωB97M-V": 3.28, "PBE0-D3(BJ)": 3.11, "r²SCAN-D4": 3.0, "B2GP-PLYP-D3(BJ)": 3.52}, {"member": "e⁻ + Hf(MeCp)2 → Hf(MeCp) + MeCp⁻", "note": "The singlet of Hf(MeCp)2 lies too close to its triplet to be sure of its spin. In the reference determinant of B2GP-PLYP-D3(BJ), Hf(MeCp) is a mixture of spins (⟨S²⟩ is 1.13, against 0.75 for a pure doublet), which makes B2GP-PLYP-D3(BJ) less sure.", "ωB97M-V": 2.85, "PBE0-D3(BJ)": 3.01, "r²SCAN-D4": 3.03, "B2GP-PLYP-D3(BJ)": 3.08}, {"member": "e⁻ + Mo(MeCp)2 → Mo(MeCp) + MeCp⁻", "ωB97M-V": 3.9, "PBE0-D3(BJ)": 3.81, "r²SCAN-D4": 3.65, "B2GP-PLYP-D3(BJ)": 4.12}, {"member": "e⁻ + Ru(MeCp)2 → Ru(MeCp) + MeCp⁻", "ωB97M-V": 4.26, "PBE0-D3(BJ)": 4.28, "r²SCAN-D4": 4.29, "B2GP-PLYP-D3(BJ)": 4.64}, {"member": "e⁻ + Co(MeCp)2 → Co(MeCp) + MeCp⁻", "ωB97M-V": 2.0, "PBE0-D3(BJ)": 2.04, "r²SCAN-D4": 2.55, "B2GP-PLYP-D3(BJ)": 2.16}, {"member": "e⁻ + Rh(MeCp)2 → Rh(MeCp) + MeCp⁻", "ωB97M-V": 2.12, "PBE0-D3(BJ)": 2.2, "r²SCAN-D4": 2.35, "B2GP-PLYP-D3(BJ)": 2.56}, {"member": "e⁻ + Ir(MeCp)2 → Ir(MeCp) + MeCp⁻", "ωB97M-V": 3.04, "PBE0-D3(BJ)": 3.06, "r²SCAN-D4": 2.94, "B2GP-PLYP-D3(BJ)": 3.32}, {"member": "e⁻ + Ni(MeCp)2 → Ni(MeCp) + MeCp⁻", "ωB97M-V": 1.81, "PBE0-D3(BJ)": 1.95, "r²SCAN-D4": 2.29, "B2GP-PLYP-D3(BJ)": 1.4}, {"member": "e⁻ + Cu(MeCp)2 → Cu(MeCp) + MeCp⁻", "ωB97M-V": 0.37, "PBE0-D3(BJ)": 0.66, "r²SCAN-D4": 1.08, "B2GP-PLYP-D3(BJ)": 0.05}, {"member": "e⁻ + Zn(MeCp)2 → Zn(MeCp) + MeCp⁻", "ωB97M-V": 0.9, "PBE0-D3(BJ)": 0.88, "r²SCAN-D4": 0.85, "B2GP-PLYP-D3(BJ)": 0.91}, {"member": "e⁻ + Ge(MeCp)2 → Ge(MeCp) + MeCp⁻", "ωB97M-V": 1.1, "PBE0-D3(BJ)": 1.12, "r²SCAN-D4": 1.02, "B2GP-PLYP-D3(BJ)": 1.19}, {"member": "e⁻ + Sn(MeCp)2 → Sn(MeCp) + MeCp⁻", "ωB97M-V": 1.07, "PBE0-D3(BJ)": 1.08, "r²SCAN-D4": 1.01, "B2GP-PLYP-D3(BJ)": 1.21}], "agreement": {"margin": 0.05, "all methods": {"on_each_member's_sign": {"agree": 13, "disagree": 0, "too_close_to_tell": 1}, "on_each_pair's_order": {"agree": 80, "disagree": 6, "too_close_to_tell": 5}}, "PBE0-D3(BJ) against ωB97M-V": {"on_each_member's_sign": {"agree": 14, "disagree": 0}, "on_each_pair's_order": {"agree": 87, "disagree": 0, "too_close_to_tell": 4}, "mean_difference": 0.0421, "mean_absolute_difference_as_percent_of_the_mean_size": 4.3, "mean_absolute_difference_in_changes_between_members_as_percent_of_their_mean_size": 10.5}, "r²SCAN-D4 against ωB97M-V": {"on_each_member's_sign": {"agree": 14, "disagree": 0}, "on_each_pair's_order": {"agree": 82, "disagree": 6, "too_close_to_tell": 3}, "mean_difference": 0.114, "mean_absolute_difference_as_percent_of_the_mean_size": 11.1, "mean_absolute_difference_in_changes_between_members_as_percent_of_their_mean_size": 26.6}, "B2GP-PLYP-D3(BJ) against ωB97M-V": {"on_each_member's_sign": {"agree": 13, "disagree": 0, "too_close_to_tell": 1}, "on_each_pair's_order": {"agree": 88, "disagree": 0, "too_close_to_tell": 3}, "mean_difference": 0.116, "mean_absolute_difference_as_percent_of_the_mean_size": 9.6, "mean_absolute_difference_in_changes_between_members_as_percent_of_their_mean_size": 18.8}}}, {"quantity": "the threshold at 0 K of dissociative ionisation, in eV", "methods_and_checks": ["A threshold is the least energy that an electron has to bring for the parts at rest, with no barrier or resonance calculated, and a negative one means that the step gives out energy. Single points in PySCF, in a triple-zeta basis with diffuse functions (quadruple zeta for CCSD(T)), on ωB97X-D3(BJ) structures, with a shared spin–orbit shift and, unless the value is vertical, zero-point energy. A member may never have been made. Each ion has the lowest form that any start reached. Other isomers weren't searched for, and may lie lower. The check that follows covers only the members that are marked as within it. On 16 measured thresholds of dissociative ionisation (of halomethanes, three hydrides and three carbonyls), ωB97M-V is off by a mean of 0.25 eV (2.1%), which passes the limit of 3% that was set beforehand, as do its trends."], "members": [{"member": "e⁻ + Sc(MeCp)2 → Sc(MeCp)⁺ + MeCp + 2 e⁻", "ωB97M-V": 9.75, "PBE0-D3(BJ)": 9.69, "r²SCAN-D4": 9.65, "B2GP-PLYP-D3(BJ)": 9.98}, {"member": "e⁻ + Y(MeCp)2 → Y(MeCp)⁺ + MeCp + 2 e⁻", "ωB97M-V": 9.51, "PBE0-D3(BJ)": 9.4, "r²SCAN-D4": 9.34, "B2GP-PLYP-D3(BJ)": 9.6}, {"member": "e⁻ + Zr(MeCp)2 → Zr(MeCp)⁺ + MeCp + 2 e⁻", "ωB97M-V": 10.12, "PBE0-D3(BJ)": 10.01, "r²SCAN-D4": 9.87, "B2GP-PLYP-D3(BJ)": 10.28}, {"member": "e⁻ + Hf(MeCp)2 → Hf(MeCp)⁺ + MeCp + 2 e⁻", "note": "The methods disagree on the spin of Hf(MeCp)⁺: the triplet is lower in PBE0-D3(BJ) and r²SCAN-D4, by up to 0.07 eV. The relaxed Hf(MeCp)⁺ is taken as the singlet in every method. The singlet of Hf(MeCp)2 lies too close to its triplet to be sure of its spin. Its own record has more doubts.", "ωB97M-V": 10.32, "PBE0-D3(BJ)": 10.35, "r²SCAN-D4": 10.32, "B2GP-PLYP-D3(BJ)": 10.56}, {"member": "e⁻ + Mo(MeCp)2 → Mo(MeCp)⁺ + MeCp + 2 e⁻", "ωB97M-V": 11.04, "PBE0-D3(BJ)": 10.93, "r²SCAN-D4": 10.86, "B2GP-PLYP-D3(BJ)": 11.19}, {"member": "e⁻ + Ru(MeCp)2 → Ru(MeCp)⁺ + MeCp + 2 e⁻", "ωB97M-V": 11.41, "PBE0-D3(BJ)": 11.36, "r²SCAN-D4": 11.34, "B2GP-PLYP-D3(BJ)": 11.71}, {"member": "e⁻ + Co(MeCp)2 → Co(MeCp)⁺ + MeCp + 2 e⁻", "ωB97M-V": 10.15, "PBE0-D3(BJ)": 10.02, "r²SCAN-D4": 10.55, "B2GP-PLYP-D3(BJ)": 10.69}, {"member": "e⁻ + Rh(MeCp)2 → Rh(MeCp)⁺ + MeCp + 2 e⁻", "ωB97M-V": 10.03, "PBE0-D3(BJ)": 10.0, "r²SCAN-D4": 10.04, "B2GP-PLYP-D3(BJ)": 10.37}, {"member": "e⁻ + Ir(MeCp)2 → Ir(MeCp)⁺ + MeCp + 2 e⁻", "ωB97M-V": 10.82, "PBE0-D3(BJ)": 10.82, "r²SCAN-D4": 10.82, "B2GP-PLYP-D3(BJ)": 11.11}, {"member": "e⁻ + Ni(MeCp)2 → Ni(MeCp)⁺ + MeCp + 2 e⁻", "note": "The methods disagree on the spin of Ni(MeCp)⁺: the singlet is lower in B2GP-PLYP-D3(BJ), by up to 0.11 eV. The relaxed Ni(MeCp)⁺ is taken as the triplet in every method. ", "ωB97M-V": 10.12, "PBE0-D3(BJ)": 10.03, "r²SCAN-D4": 10.16, "B2GP-PLYP-D3(BJ)": 10.25}, {"member": "e⁻ + Cu(MeCp)2 → Cu(MeCp)⁺ + MeCp + 2 e⁻", "ωB97M-V": 9.17, "PBE0-D3(BJ)": 9.32, "r²SCAN-D4": 9.61, "B2GP-PLYP-D3(BJ)": 8.99}, {"member": "e⁻ + Zn(MeCp)2 → Zn(MeCp)⁺ + MeCp + 2 e⁻", "ωB97M-V": 9.84, "PBE0-D3(BJ)": 9.83, "r²SCAN-D4": 9.94, "B2GP-PLYP-D3(BJ)": 9.97}, {"member": "e⁻ + Ge(MeCp)2 → Ge(MeCp)⁺ (rearranged) + MeCp + 2 e⁻", "note": "Ge(MeCp)⁺ has 2 new Ge–C contacts at a bonding distance (2.22, 2.25 Å). So this value isn't comparable with an intact ion's.", "ωB97M-V": 7.52, "PBE0-D3(BJ)": 7.58, "r²SCAN-D4": 7.52, "B2GP-PLYP-D3(BJ)": 7.72}, {"member": "e⁻ + Sn(MeCp)2 → Sn(MeCp)⁺ + MeCp + 2 e⁻", "ωB97M-V": 7.65, "PBE0-D3(BJ)": 7.65, "r²SCAN-D4": 7.6, "B2GP-PLYP-D3(BJ)": 7.83}], "agreement": {"margin": 0.05, "all methods": {"on_each_member's_sign": {"agree": 14, "disagree": 0}, "on_each_pair's_order": {"agree": 79, "disagree": 5, "too_close_to_tell": 7}}, "PBE0-D3(BJ) against ωB97M-V": {"on_each_member's_sign": {"agree": 14, "disagree": 0}, "on_each_pair's_order": {"agree": 85, "disagree": 0, "too_close_to_tell": 6}, "mean_difference": -0.0329, "mean_absolute_difference_as_percent_of_the_mean_size": 0.7, "mean_absolute_difference_in_changes_between_members_as_percent_of_their_mean_size": 7.3}, "r²SCAN-D4 against ωB97M-V": {"on_each_member's_sign": {"agree": 14, "disagree": 0}, "on_each_pair's_order": {"agree": 82, "disagree": 4, "too_close_to_tell": 5}, "mean_difference": 0.0121, "mean_absolute_difference_as_percent_of_the_mean_size": 1.3, "mean_absolute_difference_in_changes_between_members_as_percent_of_their_mean_size": 17.3}, "B2GP-PLYP-D3(BJ) against ωB97M-V": {"on_each_member's_sign": {"agree": 14, "disagree": 0}, "on_each_pair's_order": {"agree": 84, "disagree": 3, "too_close_to_tell": 4}, "mean_difference": 0.2, "mean_absolute_difference_as_percent_of_the_mean_size": 2.3, "mean_absolute_difference_in_changes_between_members_as_percent_of_their_mean_size": 13.9}}}, {"quantity": "the threshold at 0 K of dissociative attachment, with the electron on what remains, in eV", "methods_and_checks": ["A threshold is the least energy that an electron has to bring for the parts at rest, with no barrier or resonance calculated, and a negative one means that the step gives out energy. Single points in PySCF, in a triple-zeta basis with diffuse functions (quadruple zeta for CCSD(T)), on ωB97X-D3(BJ) structures, with a shared spin–orbit shift and, unless the value is vertical, zero-point energy. A member may never have been made. Each ion has the lowest form that any start reached. Other isomers weren't searched for, and may lie lower. Thresholds of attachment aren't checked against measurements."], "members": [{"member": "e⁻ + Sc(MeCp)2 → Sc(MeCp)⁻ + MeCp", "ωB97M-V": 3.82, "PBE0-D3(BJ)": 3.79, "r²SCAN-D4": 3.71, "B2GP-PLYP-D3(BJ)": 3.99}, {"member": "e⁻ + Y(MeCp)2 → Y(MeCp)⁻ + MeCp", "note": "In the reference determinant of B2GP-PLYP-D3(BJ), Y(MeCp)⁻ is a mixture of spins (⟨S²⟩ is 0.90, against 0.75 for a pure doublet), which makes B2GP-PLYP-D3(BJ) less sure.", "ωB97M-V": 3.73, "PBE0-D3(BJ)": 3.59, "r²SCAN-D4": 3.44, "B2GP-PLYP-D3(BJ)": 3.91}, {"member": "e⁻ + Zr(MeCp)2 → Zr(MeCp)⁻ + MeCp", "note": "In ωB97M-V, Zr(MeCp)⁻ is a mixture of spins (⟨S²⟩ is 2.19, against 2.00 for a pure triplet), and no energy is corrected for that.", "ωB97M-V": 4.23, "PBE0-D3(BJ)": 4.04, "r²SCAN-D4": 3.86, "B2GP-PLYP-D3(BJ)": 4.39}, {"member": "e⁻ + Hf(MeCp)2 → Hf(MeCp)⁻ + MeCp", "note": "The singlet of Hf(MeCp)2 lies too close to its triplet to be sure of its spin. The singlet of Hf(MeCp)⁻ lies too close to its triplet to be sure of its spin. Its own record has more doubts.", "ωB97M-V": 4.24, "PBE0-D3(BJ)": 4.1, "r²SCAN-D4": 4.02, "B2GP-PLYP-D3(BJ)": 4.45}, {"member": "e⁻ + Mo(MeCp)2 → Mo(MeCp)⁻ + MeCp", "ωB97M-V": 4.56, "PBE0-D3(BJ)": 4.41, "r²SCAN-D4": 4.12, "B2GP-PLYP-D3(BJ)": 4.85}, {"member": "e⁻ + Ru(MeCp)2 → Ru(MeCp)⁻ + MeCp", "note": "The methods disagree on the spin of Ru(MeCp)⁻: the quintet is lower in ωB97M-V, by up to 0.05 eV. The relaxed Ru(MeCp)⁻ is taken as the triplet in every method.", "ωB97M-V": 5.5, "PBE0-D3(BJ)": 5.33, "r²SCAN-D4": 5.15, "B2GP-PLYP-D3(BJ)": 5.8}, {"member": "e⁻ + Co(MeCp)2 → Co(MeCp)⁻ + MeCp", "ωB97M-V": 2.96, "PBE0-D3(BJ)": 2.8, "r²SCAN-D4": 3.07, "B2GP-PLYP-D3(BJ)": 3.04}, {"member": "e⁻ + Rh(MeCp)2 → Rh(MeCp)⁻ + MeCp", "ωB97M-V": 3.22, "PBE0-D3(BJ)": 3.12, "r²SCAN-D4": 3.08, "B2GP-PLYP-D3(BJ)": 3.6}, {"member": "e⁻ + Ir(MeCp)2 → Ir(MeCp)⁻ + MeCp", "ωB97M-V": 3.57, "PBE0-D3(BJ)": 3.52, "r²SCAN-D4": 3.27, "B2GP-PLYP-D3(BJ)": 3.87}, {"member": "e⁻ + Ni(MeCp)2 → Ni(MeCp)⁻ + MeCp", "note": "The singlet of Ni(MeCp)⁻ lies too close to its triplet to be sure of its spin.", "ωB97M-V": 2.8, "PBE0-D3(BJ)": 2.74, "r²SCAN-D4": 2.89, "B2GP-PLYP-D3(BJ)": 2.35}, {"member": "e⁻ + Cu(MeCp)2 → Cu(MeCp)⁻ + MeCp", "ωB97M-V": 1.25, "PBE0-D3(BJ)": 1.33, "r²SCAN-D4": 1.51, "B2GP-PLYP-D3(BJ)": 0.9}, {"member": "e⁻ + Zn(MeCp)2 → Zn(MeCp)⁻ (rearranged) + MeCp", "note": "Zn(MeCp)⁻ has 2 stretched or broken Zn–C bonds (2.80 Å). So this value isn't comparable with an intact ion's.", "ωB97M-V": 0.7, "PBE0-D3(BJ)": 0.66, "r²SCAN-D4": 0.63, "B2GP-PLYP-D3(BJ)": 0.7}, {"member": "e⁻ + Ge(MeCp)2 → Ge(MeCp)⁻ (rearranged) + MeCp", "note": "Ge(MeCp)⁻ has 2 stretched or broken Ge–C bonds (2.87, 2.88 Å). So this value isn't comparable with an intact ion's.", "ωB97M-V": 2.17, "PBE0-D3(BJ)": 2.06, "r²SCAN-D4": 1.83, "B2GP-PLYP-D3(BJ)": 2.29}, {"member": "e⁻ + Sn(MeCp)2 → Sn(MeCp)⁻ (rearranged) + MeCp", "note": "Sn(MeCp)⁻ has 2 stretched or broken Sn–C bonds (3.62, 3.63 Å). So this value isn't comparable with an intact ion's.", "ωB97M-V": 1.91, "PBE0-D3(BJ)": 1.8, "r²SCAN-D4": 1.61, "B2GP-PLYP-D3(BJ)": 2.12}], "agreement": {"margin": 0.05, "all methods": {"on_each_member's_sign": {"agree": 14, "disagree": 0}, "on_each_pair's_order": {"agree": 88, "disagree": 0, "too_close_to_tell": 3}}, "PBE0-D3(BJ) against ωB97M-V": {"on_each_member's_sign": {"agree": 14, "disagree": 0}, "on_each_pair's_order": {"agree": 90, "disagree": 0, "too_close_to_tell": 1}, "mean_difference": -0.0979, "mean_absolute_difference_as_percent_of_the_mean_size": 3.4, "mean_absolute_difference_in_changes_between_members_as_percent_of_their_mean_size": 5.2}, "r²SCAN-D4 against ωB97M-V": {"on_each_member's_sign": {"agree": 14, "disagree": 0}, "on_each_pair's_order": {"agree": 89, "disagree": 0, "too_close_to_tell": 2}, "mean_difference": -0.176, "mean_absolute_difference_as_percent_of_the_mean_size": 7.6, "mean_absolute_difference_in_changes_between_members_as_percent_of_their_mean_size": 15.3}, "B2GP-PLYP-D3(BJ) against ωB97M-V": {"on_each_member's_sign": {"agree": 14, "disagree": 0}, "on_each_pair's_order": {"agree": 89, "disagree": 0, "too_close_to_tell": 2}, "mean_difference": 0.114, "mean_absolute_difference_as_percent_of_the_mean_size": 7.2, "mean_absolute_difference_in_changes_between_members_as_percent_of_their_mean_size": 16.0}}}]}